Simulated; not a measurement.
{"formula": "MnGe2F6", "space_group": "P2_1/c", "property": "surface energy and band edges", "of": {"face": "(0 1 0)", "termination": "Ge, with F at 0.54 Å, F at 0.69 Å and F at 1.67 Å beneath it as cut"}, "method": {"name": "r²SCAN+U (U = 1.7 eV on Mn) on a slab, with HSE06 for the band edges that are marked so", "program": "dft", "known_error": "Magnets with a gap are untested, and on ten faces of other crystals ionisation energies were on average 0.8 eV too low in r²SCAN and 0.4 eV off in HSE06, and up to 1.7 and 1.1 too low. No slab in those tests had a U."}, "notes": ["The slab was started in the crystal's magnetic order, and no other was tried at the face.", "The moments are sizes, for each element's outermost atoms, however deep those lie. Each is within a sphere whose radius is about 0.4 of its atom's shortest bond, so a change in that bond at the face changes the value by that alone.", "The cut isn't flat, but goes round some atoms.", "The cut breaks 4.0 Mn–F (2.14 Å) bonds per nm², for the two new faces together.", "With a U, the d or f electrons at a face may have several states, and no other was sought.", "The slab is bare and stoichiometric. A learned potential (PET-OMat) chose its cut and starting positions, from which r²SCAN+U relaxed it, with its middle held. A reconstruction may have been missed.", "The remaining notes are on the crystal's structure and ground state.", "In our tests on five chlorides and bromides, the gap in r²SCAN with a U was up to 1.5 eV too narrow. We have tested no fluoride, whose gap may be several eV too narrow.", "r²SCAN+U can choose the wrong magnetic order, or give one to a crystal that really has none."], "caution": "Some of these results are doubtful; see the notes after them.", "structure": {"cell": {"a": 5.07, "b": 5.927, "c": 10.871, "beta": 114.17}, "sites": [["Mn", "2a", 0, 0, 0], ["Ge", "4e", 0.3469, 0.1218, 0.3456], ["F", "4e", 0.2415, 0.2132, 0.1667], ["F", "4e", 0.2378, 0.096, 0.887], ["F", "4e", 0.2825, 0.7626, 0.6087]], "relaxed_in": "r²SCAN+U (U = 1.7 eV on Mn)", "starting_structure": "a guess, made by putting other elements into another crystal's structure, and relaxing or resizing it with learned potentials", "slab": {"atoms": 54, "thickness_A": 17.8, "surface_cell": {"a": 5.07, "b": 9.94, "gamma": 93.6}}}, "values": {"surface_energy_J_per_m2": 0.18, "ionisation_energy_eV": 6.47, "electron_affinity_eV": 2.12, "ionisation_energy_hse06_eV": 6.94, "electron_affinity_hse06_eV": 1.73, "gap_at_face_eV": 4.35, "tensile_surface_stress_averaged_over_directions_N_per_m": 0.0, "outer_atoms_move_out_from_slab_middle_A": {"Ge": 0.09}, "moment_within_spheres_of_topmost_atoms_μB": {"Mn": 4.2}, "their_moment_within_spheres_in_the_crystal_μB": {"Mn": 4.28}}, "ground_state": {"method": "r²SCAN+U", "program": "dft", "energy_above_hull_meV_per_atom": 44, "magnetic_order": "antiferromagnetic"}, "notes_on_the_results": {"notes": ["Relaxing moves F atoms by up to 1.1 Å, so the values are of a face that has rearranged, and may no longer end as it was cut.", "The remaining notes are on the crystal's structure and ground state.", "The crystal's relaxation moved far from the starting structure."]}, "run_times": {"this_property": ["The learned potential PET-OMat, first guess at the structure, which DFT may not use (18 atoms): 13 s on 4 vCPUs (AMD EPYC).", "The learned potential PET-OMat, screening and relaxations of candidate slabs, 4 runs: from 2.3 min (at most 96 atoms, 1 face) to 9.5 min (at most 96 atoms, 14 faces) on 16 vCPUs (AMD EPYC), summing to 19 min.", "r²SCAN+U relaxation in a fixed cell, 6 runs (spin-polarised, cell with vacuum): from 59 s (54 atoms, 6 k-points, 7 steps) to 1.9 min (54 atoms, 8 k-points, 9 steps) on 16 vCPUs (AMD EPYC), summing to 8.5 min.", "r²SCAN+U single point, 12 runs (spin-polarised): from 6 s (18 atoms, 40 k-points) to 61 s (72 atoms, 12 k-points, cell with vacuum) on 16 vCPUs (AMD EPYC), summing to 7.1 min.", "r²SCAN+U single point with band energies, 3 runs (bands at 22 k-points, spin-polarised, cell with vacuum): from 2.1 min (54 atoms, 12 k-points) to 3.4 min (72 atoms, 12 k-points) on 16 vCPUs (AMD EPYC), summing to 7.9 min.", "r²SCAN+U single point with band energies, 2 runs (18 atoms, bands at 1 k-point, spin-polarised): 15 s (16 k-points) and 22 s (24 k-points) on 4 vCPUs (AMD EPYC).", "HSE06 single point with band energies (18 atoms, 16 k-points, bands at 5 k-points, spin-polarised): 34 s on 16 vCPUs (AMD EPYC).", "HSE06 single point, 3 runs (6 k-points, spin-polarised, cell with vacuum): from 3.3 min (36 atoms) to 4.7 min (54 atoms) on 16 vCPUs (AMD EPYC), summing to 12 min.", "Together these used 15 vCPU-hours.", "These runs were for 3 cuts of its faces together."]}}